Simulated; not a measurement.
{"formula": "K2Li2CeS4", "space_group": "C2/m", "property": "refractive index and optical absorption", "method": {"name": "r²SCAN by independent particles, moved to HSE06's gap, without excitons, local fields, phonons or spin–orbit coupling", "program": "dft", "known_error": "In our tests on 54 crystals with direct gaps over 1.2 eV, it missed the refractive index measured below the gap by 3% on average, while Abbe numbers were about a quarter too high, and absorption near the edge was often only half the measured."}, "notes": ["r²SCAN misplaces the f levels of Ce, so the transitions from or to them are unreliable.", "The onsets share the error of HSE06's gap. In our three tests on gaps that end in an empty f level, HSE06 without spin–orbit coupling lay 0 to 1.1 eV above the measured optical gap.", "Coordinates of k are in the reciprocal axes of the conventional cell.", "The remaining notes are on the crystal's structure and ground state.", "r²SCAN leaves the 4f electron of trivalent Ce at the Fermi level, which can make an insulator a metal. A partly filled 4f shell has several states in r²SCAN, and a calculation can end in one that is up to 0.1 eV per atom above the lowest.", "The gap in r²SCAN is typically 20 to 30% too narrow, by our tests."], "caution": "Some of these results are doubtful; see the notes after them.", "values": {"refractive_index_at_long_wavelengths": 2.15, "electronic_permittivity": 4.62, "refractive_index_at_589_nm": 2.34, "refractive_index_at_589_nm_by_polarisation": {"nearly perpendicular to the ab plane": 2.19, "at 10° from a": 2.39, "along b": 2.42}, "birefringence_at_long_wavelengths": 0.139, "birefringence_at_589_nm": 0.23, "abbe_number": null, "onset_of_direct_absorption_at_1_per_μm_eV": 2.59, "onset_above_band_gap_eV": 0.38, "onset_of_direct_absorption_at_10_per_μm_eV": 2.77, "direct_absorption_at_589_nm_per_μm": 0, "efficiency_of_an_ideal_solar_cell_0.5_μm_thick_by_direct_absorption_percent": 9.3}, "structure": {"cell": {"a": 14.785, "b": 4.111, "c": 7.446, "beta": 110.44}, "sites": [["K", "4i", 0.1384, 0, 0.5623], ["Li", "4i", 0.3173, 0, 0.01], ["Ce", "2a", 0, 0, 0], ["S", "4i", 0.1963, 0, 0.1691], ["S", "4i", 0.4826, 0, 0.2323]], "relaxed_in": "r²SCAN", "starting_structure": "a calculated one from the Alexandria database"}, "ground_state": {"method": "r²SCAN", "program": "dft", "energy_above_hull_meV_per_atom": 7, "magnetic_order": "none"}, "notes_on_the_results": {"notes": ["Every transition is moved up by 1.12 eV, which makes the least direct gap 2.46 eV, as in HSE06. The band gap in HSE06 is 2.21 eV, and without phonons nothing is absorbed between the two.", "The transition across r²SCAN's least direct gap, at the zone-boundary point k = (1, 0, 0), is forbidden or nearly so: its Kane energy 2|p|²/m is under 0.01 eV. The first transition at that point whose mean Kane energy is 1 eV or more lies 2.69 eV higher.", "Some polarisation reaches 1 per μm at 2.57 eV, and at 2.74 eV all of them do, a spread of 0.17 eV. The first polarisation lies along b and the last at 3° from c, 90° apart.", "Up to 9 eV, the mean ε₂, smoothed by 0.1 eV, has peaks of 4.1 at 3.2 eV, 2.8 at 4.5 eV, 4.0 at 6.2 eV and 6.5 at 8.3 eV.", "The mean index rises by 0.3089 from 656 to 486 nm, for an Abbe number of 4.3, which doesn't count, since the crystal absorbs at or near those wavelengths.", "Sunlight (AM1.5G) offers 10.4 mA/cm² above the band gap of 2.21 eV, of which a film 500 nm thick on a mirror, with no reflection at its front, absorbs 5.3 by direct transitions. With only the radiative loss of a perfect absorber with that gap, a film's efficiency would be 9.3%.", "Spin–orbit coupling, which is left out, narrows the band gap by 0.10 eV, and may move the onsets by as much.", "The remaining notes are on the crystal's structure and ground state.", "Its Ce comes out tetravalent, with no moment, which is doubtful in a compound without N, O, F or Cl: in our tests Ce was trivalent in all 30 such compounds that had a gap and a measured structure, though most of their formulas ask for that. So the real crystal, if it exists, may have moments on Ce, and then a narrower gap or none, whatever the method's usual error."]}, "run_times": {"this_property": ["HSE06 single point with band energies (9 atoms, 80 k-points, bands at 3 k-points): 2.1 min on 16 vCPUs (Intel Xeon).", "r²SCAN single point with independent-particle optics (9 atoms, 80 k-points, 82 bands, k·p interpolation between the k-points): 1.7 min on 4 vCPUs (Intel Xeon).", "r²SCAN single point with independent-particle optics (9 atoms, 80 k-points, 1 k-point for the optics, 26 empty bands): 22 s on 4 vCPUs (Intel Xeon).", "Together these used 41 vCPU-minutes."]}}